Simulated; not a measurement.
{"formula": "Rb2KBiF6", "space_group": "Fm-3m", "property": "surface energy and band edges", "of": {"face": "(1 1 1)", "termination": "half a plane of K, with RbF3 at 1.42 Å beneath it as cut"}, "method": {"name": "r²SCAN on a slab", "program": "dft"}, "notes": ["The cut leaves half of one plane on each side, and a face that ends in a whole plane can have very different values.", "The cut breaks 15.4 Rb–F (3.36 Å) and 7.7 K–F (2.50 Å) bonds per nm², for the two new faces together.", "The slab is bare and stoichiometric. A learned potential (PET-OMat) chose its cut and starting positions, from which r²SCAN relaxed it, with its middle held.", "The values leave out spin–orbit coupling.", "The remaining notes are on the crystal's structure and ground state.", "A real form can lie above another if it is made at high pressure or temperature. DFT can also misrank two forms, as r²SCAN puts rutile above anatase, and hcp Co above bcc.", "Without spin–orbit coupling, the gap in r²SCAN of a compound of Pb, Bi or Po can be far wider than the real one, as it is in PbTe and Bi₂Te₃.", "With spin–orbit coupling a gap in r²SCAN is usually too narrow, so it needn't be nearer the real one than the gap without."], "caution": "Some of these results are doubtful; see the notes after them.", "values": {"surface_energy_J_per_m2": null, "ionisation_energy_eV": null, "electron_affinity_eV": null}, "structure": {"cell": {"a": 9.486}, "sites": [["Rb", "8c", 0.25, 0.25, 0.25], ["K", "4a", 0, 0, 0], ["Bi", "4b", 0.5, 0.5, 0.5], ["F", "24e", 0.2633, 0, 0]], "relaxed_in": "r²SCAN", "starting_structure": "a measured one from the Crystallography Open Database", "slab": {"atoms": 60, "thickness_A": 16.4, "surface_cell": {"a": 6.71, "b": 11.62, "gamma": 90.0}}}, "ground_state": {"method": "r²SCAN", "program": "dft", "energy_above_hull_meV_per_atom": 50, "magnetic_order": "none"}, "notes_on_the_results": {"notes": ["More than 3.5 Å below the face, neighbouring atoms move 1.1 Å against each other as the slab relaxes, so it may no longer be a piece of this crystal. So its figures are unreliable, and none is given as a value.", "The remaining notes are on the crystal's structure and ground state.", "Another structure of this formula, one from Alexandria in space group P2_1/c, lies 43 meV per atom below the crystal."], "on_the_method": {"known_error": "None applies, since it gives no value."}}, "run_times": {"this_property": ["The learned potential PET-OMat, first guess at the structure, which DFT may not use (10 atoms): 9 s on 4 vCPUs (AMD EPYC).", "The learned potential PET-OMat, screening and relaxations of candidate slabs, 3 runs (at most 128 atoms): from 3.1 min (1 face) to 11 min (7 faces) on 16 vCPUs (AMD EPYC), summing to 18 min.", "r²SCAN single point, 10 runs: from 6 s (10 atoms, 54 k-points) to 72 s (50 atoms, 9 k-points, cell with vacuum) on 4 vCPUs (Intel Xeon), summing to 5.7 min.", "r²SCAN single point, 4 runs (cell with vacuum): from 13 s (50 atoms, 9 k-points) to 31 s (60 atoms, 9 k-points) on 16 vCPUs (Intel Xeon), summing to 91 s.", "r²SCAN relaxation in a fixed cell, 7 runs (cell with vacuum): from 16 s (30 atoms, 9 k-points, 6 steps) to 83 s (50 atoms, 9 k-points, 5 steps) on 16 vCPUs (Intel Xeon), summing to 4.5 min.", "r²SCAN single point with band energies, 3 runs (9 k-points, cell with vacuum): from 26 s (50 atoms, bands at 10 k-points) to 72 s (60 atoms, bands at 14 k-points) on 16 vCPUs (Intel Xeon), summing to 2.4 min.", "r²SCAN single point with band energies (10 atoms, 3×3×3 k-mesh, bands at 1 k-point): 8 s on 4 vCPUs (Intel Xeon).", "HSE06 single point with band energies (10 atoms, 3×3×3 k-mesh, bands at 2 k-points): 11 s on 16 vCPUs (Intel Xeon).", "HSE06 single point, 3 runs (4 k-points, cell with vacuum): from 24 s (30 atoms) to 63 s (40 atoms) on 16 vCPUs (Intel Xeon), summing to 1.9 min.", "Together these used 8.1 vCPU-hours.", "These runs were for 4 cuts of its faces together."]}}